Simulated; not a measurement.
{"formula": "La2RhCu3Sb4", "space_group": "P-4m2", "property": "Bader charges", "method": {"name": "r²SCAN, with Bader's analysis of the density", "program": "our DFT code", "known_error": "In our tests on over 100 crystals, our DFT code's and VASP's mean charges of an element differed by 0.01 e in the median, and by about 0.3 e at most, in perchlorates, where our DFT code's match a calculation with all the electrons."}, "notes": ["Sites are numbered by element in the order of the structure's list, and are given only where an element's atoms differ by 0.05 e or more.", "A Bader charge is not an oxidation state: in a salt it's usually smaller, and in an alloy it also counts how the atoms share the space.", "Our own script averages the atoms' charges, and gives any maximum of the density on a bond between two like atoms of a non-metal or metalloid to those atoms.", "Electrons between the atoms, as in an electride, count as an atom's unless the density has a maximum there.", "The values leave out spin–orbit coupling."], "values": {"mean_charges_e": {"La": 1.56, "Rh": -0.86, "Cu": -0.18, "Sb": -0.43}, "charges_of_unlike_sites_e": {"Cu1": -0.1, "Cu2": -0.22, "Sb1": -0.4, "Sb2": -0.4, "Sb3": -0.46}, "mean_basin_volumes_Å3": {"La": 23.3, "Rh": 21.1, "Cu": 15.5, "Sb": 26.2}}, "structure": {"cell": {"a": 4.61, "c": 10.303}, "sites": [["La", "2g", 0, 0.5, 0.234], ["Rh", "1a", 0, 0, 0], ["Cu", "1b", 0.5, 0.5, 0], ["Cu", "2g", 0, 0.5, 0.6281], ["Sb", "1c", 0.5, 0.5, 0.5], ["Sb", "1d", 0, 0, 0.5], ["Sb", "2g", 0, 0.5, 0.8739]], "relaxed_in": "r²SCAN", "starting_structure": "a calculated one from the Alexandria database"}, "ground_state": {"method": "r²SCAN", "program": "our DFT code", "energy_above_hull_meV_per_atom": 116, "magnetic_order": "none"}, "run_times": {"this_property": ["Our DFT code, r²SCAN single point with Bader charges (10 atoms, 384 k-points): 33 s on 4 vCPUs (AMD EPYC)."]}}